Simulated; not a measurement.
{"formula": "CaNiP2O7", "space_group": "P-1", "property": "lattice thermal conductivity", "of": {"temperature_K": 600}, "method": {"name": "the phonons' Boltzmann equation with three-phonon, four-phonon and isotope scattering but none by spins, and wave-like tunnelling between branches, on forces from r²SCAN+U", "program": "The DFT code, phono3py 4.13 and FourPhonon 1.3, with our own scripts for the force constants", "known_error": "In our test of r²SCAN near 300 K on 7 crystals with such strongly damped phonons, it was typically a factor of 1.4 from the measured value, and mostly too low. None of those was a metal or a magnet, or held hydrogen."}, "notes": ["The conductivity is a mean over directions, for the perfect lattice as it is at 0 K, whether or not that survives to this temperature.", "The force constants were fitted to the forces in 70 randomly displaced supercells, with Born charges found by perturbation theory with PBEsol+U, on the crystal as relaxed in that, with a U of 6.2 eV on Ni.", "The forces are those of the antiferromagnetic state that was calculated, at 0 K. Heat that the spins carry is left out, and so is their scattering of phonons. That scattering would lower the lattice's part, above all where the spins are disordered. In our test at 300 K, MnF₂, MnO and MnTe, and NiO and Fe₂O₃ with a U, came out at 0.7 to 1.4 times their measured conductivities, but Cr₂O₃ at 3.4 times.", "The strongest bonds set the cubic forces' share, which says little of a loosely held atom.", "The carriers' medians are weighted by the heat that each mode carries, and that of the free path needn't be the product of the other two. These medians follow whichever modes still carry the heat, so more scattering can raise them.", "Branches are counted from the lowest at each wavevector.", "The phonons' mesh has 343 wavevectors, and a listed mode's share of the heat is that of all its equivalent wavevectors together. The modes nearest Γ also stand for the longer waves that the mesh misses, so their shares, and those of the lowest frequencies, depend on the mesh. The four-phonon rates are sampled at random, so the lifetime and share of a mode that is scattered mostly that way can be far off.", "Tunnelling between branches is in the conductivity, and is left out of the shares of the heat and of the medians.", "The grains' walls are taken to scatter every phonon. The values by axis within one grain have the bulk crystal's tunnelling.", "An element's sites are numbered in the order in which the structure lists them.", "The heat capacity and the diffusivity too are the vibrations' alone.", "Wavevectors q are in the reciprocal axes of the conventional cell.", "The remaining notes are on the crystal's structure and ground state.", "In our tests on oxides of divalent Mn or Ni, the gap in r²SCAN with a U was mostly too narrow, by up to 1.8 eV.", "r²SCAN+U can choose the wrong magnetic order, or give one to a crystal that really has none."], "caution": "Some of these results are doubtful; see the notes after them.", "values": {"conductivity_W_per_m_K": 2.1, "conductivity_by_axis_W_per_m_K": {"a": 1.9, "b": 2.4, "c": 2.0}, "principal_conductivities_W_per_m_K": [1.8, 2.0, 2.5], "isotopically_pure_conductivity_W_per_m_K": 2.1, "conductivity_in_100_nm_grains_W_per_m_K": 1.9, "conductivity_by_axis_within_one_100_nm_grain_W_per_m_K": {"a": 1.6, "b": 2.1, "c": 1.8}, "frequency_below_which_heat_is_carried_in_100_nm_grains_cm-1": {"50%": 78, "90%": 332}, "percent_of_heat_by_the_lowest_three_branches_in_100_nm_grains": 61, "lattice_thermal_diffusivity_mm2_per_s": 0.66, "isochoric_heat_capacity_MJ_per_m3_K": 3.17, "heat_carriers": {"median_free_path_nm": 7.1, "median_speed_km_per_s": 3.3, "median_lifetime_ps": 2.0, "percent_of_heat_capacity_that_carries_half_the_heat": 0.69}, "frequency_below_which_heat_is_carried_cm-1": {"50%": 67, "90%": 283}, "percent_of_heat_by_frequency_cm-1": {"0 to 100": 66, "100 to 200": 18, "200 to 300": 7, "300 to 400": 2, "400 to 500": 1, "500 to 600": 2, "600 to 700": 0, "700 to 800": 0, "over 800": 5}, "percent_of_heat_by_branch": {"1": 20, "2": 29, "3": 17, "4": 4, "5": 3, "6": 2, "7 to 66": 24}, "modes_that_carry_the_most_heat": [{"branch": 2, "at": "q = (1/7, 0, 0)", "equivalent_wavevectors": 2, "frequency_cm-1": 29, "speed_km_per_s": 3.6, "lifetime_ps": 32, "percent_of_heat": 5.1}, {"branch": 1, "at": "q = (0, 1/7, 0)", "equivalent_wavevectors": 2, "frequency_cm-1": 25, "speed_km_per_s": 3.3, "lifetime_ps": 26, "percent_of_heat": 3.5}, {"branch": 2, "at": "q = (0, 0, 1/7)", "equivalent_wavevectors": 2, "frequency_cm-1": 26, "speed_km_per_s": 3.5, "lifetime_ps": 23, "percent_of_heat": 3.3}, {"branch": 2, "at": "q = (0, 1/7, 0)", "equivalent_wavevectors": 2, "frequency_cm-1": 31, "speed_km_per_s": 3.7, "lifetime_ps": 16, "percent_of_heat": 2.7}, {"branch": 3, "at": "q = (0, 1/7, 0)", "equivalent_wavevectors": 2, "frequency_cm-1": 55, "speed_km_per_s": 6.6, "lifetime_ps": 5.0, "percent_of_heat": 2.6}, {"branch": 3, "at": "q = (0, 0, 1/7)", "equivalent_wavevectors": 2, "frequency_cm-1": 52, "speed_km_per_s": 6.6, "lifetime_ps": 3.6, "percent_of_heat": 1.9}, {"branch": 3, "at": "q = (1/7, 1/7, 0)", "equivalent_wavevectors": 2, "frequency_cm-1": 57, "speed_km_per_s": 6.2, "lifetime_ps": 3.3, "percent_of_heat": 1.6}, {"branch": 3, "at": "q = (1/7, 0, 0)", "equivalent_wavevectors": 2, "frequency_cm-1": 49, "speed_km_per_s": 6.0, "lifetime_ps": 3.1, "percent_of_heat": 1.4}], "heat_capacity_weighted_anharmonic_linewidth_percent_of_frequency": 4.3, "cubic_forces_at_classical_thermal_displacements_percent_of_harmonic": 19, "four_phonon_percent_of_heat_carrying_phonons_scattering": 17, "tunnelling_percent_of_conductivity": 31}, "structure": {"cell": {"a": 6.498, "b": 6.474, "c": 6.453, "alpha": 80.73, "beta": 83.99, "gamma": 68.14}, "sites": [["Ca", "2i", 0.2562, 0.2799, 0.4102], ["Ni", "2i", 0.2179, 0.9071, 0.8596], ["P", "2i", 0.2396, 0.7896, 0.3663], ["P", "2i", 0.3409, 0.3603, 0.8889], ["O", "2i", 0.1259, 0.9612, 0.1814], ["O", "2i", 0.1092, 0.6504, 0.473], ["O", "2i", 0.1884, 0.596, 0.9135], ["O", "2i", 0.25, 0.2212, 0.783], ["O", "2i", 0.3156, 0.8988, 0.5229], ["O", "2i", 0.4522, 0.2296, 0.0914], ["O", "2i", 0.459, 0.6075, 0.2756]], "relaxed_in": "r²SCAN+U (U = 2.4 eV on Ni)", "starting_structure": "a calculated one from the Materials Project"}, "ground_state": {"method": "r²SCAN+U", "program": "dft", "energy_above_hull_meV_per_atom": 6, "magnetic_order": "antiferromagnetic"}, "notes_on_the_results": {"notes": ["The direction of the lowest principal value lies 31° from a.", "The conductivity would be 16% higher without four-phonon scattering, and unchanged in the relaxation-time approximation.", "Our own correction for the longest sound waves, which phono3py's mesh samples poorly, gives 11% of the conductivity.", "Tunnelling isn't calculated again for the mean values without four-phonon scattering, with one isotope of each element and in grains, but is held at 0.64 W/(m K).", "By the fitted force constants, the lowest optical mode at Γ is 96 cm⁻¹, with 56% of its kinetic energy on Ca and 27% on O; and the lowest mode of the waves that double the cell, at q = (0, 0, 1/2), is 52 cm⁻¹, with 39% of its kinetic energy on O (11% on O3), 22% on Ni, 21% on Ca and 18% on P (13% on P2).", "At 600 K its phonons are strongly damped. Heat then also shifts their frequencies, which is left out, and can change the value by a third or more.", "A separate calculation of its harmonic spectrum, by frozen waves, found no imaginary mode at its own wavevectors.", "The remaining notes are on the crystal's structure and ground state.", "The crystal's relaxation moved far from the starting structure."]}, "run_times": {"this_property": ["Drawing of randomly displaced supercells: 7 s on 4 vCPUs (AMD EPYC).", "r²SCAN+U single point, 74 runs (spin-polarised): from 27 s (132 atoms, 2 k-points) to 4.8 min (220 atoms, 6 k-points) on 16 vCPUs (AMD EPYC), summing to 96 min.", "PBEsol+U single point, 2 runs (44 atoms, spin-polarised): 23 s (24 k-points) and 34 s (90 k-points) on 16 vCPUs (AMD EPYC).", "PBEsol+U relaxation (44 atoms, 24 k-points, spin-polarised, 8 steps): 31 s on 16 vCPUs (AMD EPYC).", "PBEsol+U single point with band energies, 2 runs (44 atoms, 90 k-points, spin-polarised): 63 s (bands at 29 k-points) and 1.8 min (bands at 107 k-points) on 16 vCPUs (AMD EPYC).", "PBEsol+U DFPT permittivity and Born charges with their ground state (44 atoms, 24 k-points, spin-polarised): 12 min on 16 vCPUs (AMD EPYC).", "phono3py and FourPhonon, phonon Boltzmann transport with three-phonon scattering and randomly sampled four-phonon processes, after a fit of force constants to given forces (22 atoms, 343 three-phonon q-points): 27 min on 16 vCPUs (AMD EPYC).", "Together these used 37 vCPU-hours."]}}